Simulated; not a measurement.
{"formula": "Na2Zn2Si2O7", "space_group": "Ama2", "property": "electric field gradients and quadrupole couplings", "method": {"name": "r²SCAN", "program": "dft", "known_error": "In our tests on 74 crystals, 83 quadrupole couplings of various elements lay typically 10% from the measured ones, and within 25% four times in five, though small ones can be far off."}, "notes": ["The gradients are for atoms at rest. Vzz is the tensor's principal value of largest size. A coupling is the size of eQVzz/h, for the isotope's tabulated quadrupole moment Q (Stone, IAEA, INDC(NDS)-0833, 2021). A site's number counts its element's sites in the structure's order.", "The remaining notes are on the crystal's structure and ground state.", "The gap in r²SCAN is typically 20 to 30% too narrow, by our tests."], "caution": "Some of these results are doubtful; see the notes after them.", "values": {"sites": {"Na1": {"Vzz_1e21_V_per_m2": 1.39, "asymmetry": 0.97, "Vzz_axis": "at 73° to its shortest bond (to O)", "isotope": "23Na", "quadrupole_coupling_size_MHz": 3.49, "highest_NQR_line_MHz": 2.0}, "Na2": {"Vzz_1e21_V_per_m2": 1.19, "asymmetry": 0.21, "Vzz_axis": "at 65° to its shortest bond (to O)", "isotope": "23Na", "quadrupole_coupling_size_MHz": 2.99, "highest_NQR_line_MHz": 1.51}, "Zn": {"Vzz_1e21_V_per_m2": 5.84, "asymmetry": 0.91, "isotope": "67Zn", "quadrupole_coupling_size_MHz": 17.2, "highest_NQR_line_MHz": 4.62}, "Si": {"Vzz_1e21_V_per_m2": 2.03, "asymmetry": 0.83}, "O1": {"Vzz_1e21_V_per_m2": 7.08, "asymmetry": 0.53, "isotope": "17O", "quadrupole_coupling_size_MHz": 4.38, "highest_NQR_line_MHz": 1.25}, "O2": {"Vzz_1e21_V_per_m2": -5.6, "asymmetry": 0.45, "isotope": "17O", "quadrupole_coupling_size_MHz": 3.47, "highest_NQR_line_MHz": 1.0}, "O3": {"Vzz_1e21_V_per_m2": 5.13, "asymmetry": 0.71, "isotope": "17O", "quadrupole_coupling_size_MHz": 3.18, "highest_NQR_line_MHz": 0.882}, "O4": {"Vzz_1e21_V_per_m2": 6.47, "asymmetry": 0.39, "isotope": "17O", "quadrupole_coupling_size_MHz": 4.0, "highest_NQR_line_MHz": 1.17}}}, "structure": {"cell": {"a": 13.634, "b": 9.2, "c": 5.089}, "sites": [["Na", "4a", 0, 0, 0], ["Na", "4b", 0.25, 0.0361, 0.0139], ["Zn", "8c", 0.0801, 0.2141, 0.5474], ["Si", "8c", 0.1403, 0.3787, 0.0407], ["O", "4b", 0.25, 0.312, 0.1173], ["O", "8c", 0.0625, 0.2636, 0.1735], ["O", "8c", 0.1271, 0.3875, 0.7266], ["O", "8c", 0.1285, 0.036, 0.6785]], "relaxed_in": "r²SCAN", "starting_structure": "a calculated one from the Materials Project"}, "ground_state": {"method": "r²SCAN", "program": "dft", "energy_above_hull_meV_per_atom": 0, "magnetic_order": "none"}, "notes_on_the_results": {"notes": ["Where the asymmetry is near 1, Vzz's sign and axis say little."]}, "run_times": {"this_property": ["r²SCAN single point with electric field gradients (26 atoms, 120 k-points): 16 s on 16 vCPUs (AMD EPYC)."]}}